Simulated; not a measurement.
{"formula": "Fe2IrPt", "space_group": "P4/mmm", "property": "Mössbauer parameters", "of": {"nucleus": "193Ir"}, "method": {"name": "r²SCAN", "program": "dft", "known_error": "These runs use the DFT code's usual PAW data, as the ground state did."}, "notes": ["The hyperfine field rests on the calculated magnetic order, leaves out its orbital and dipolar parts, which can be as large, and isn't given as a value. It has hardly been tested at this nucleus, and may be several times off.", "Spin–orbit coupling is left out, which can move the gradients at and beside Ir and Pt. In our tests it moved some heavy elements' by next to nothing, and Bi's in Bi₂Se₃ by over half.", "The gradients are those of the magnetic state, whose order, uneven filling of the orbitals or slight distortion can give a site a gradient or an asymmetry that the structure's symmetry forbids.", "The remaining notes are on the crystal's structure and ground state.", "r²SCAN can give a metal moments that are too large, or that the real one lacks, and can choose the wrong order."], "structure": {"cell": {"a": 2.782, "c": 7.035}, "sites": [["Fe", "2g", 0, 0, 0.2416], ["Ir", "1c", 0.5, 0.5, 0], ["Pt", "1d", 0.5, 0.5, 0.5]], "relaxed_in": "r²SCAN", "starting_structure": "a calculated one from the Alexandria database"}, "values": {"sites": {"Ir": {"isomer_shift_mm_per_s": 0.61, "quadrupole_splitting_mm_per_s": 0.91, "Vzz_1e21_V_per_m2": 5.88, "asymmetry": 0, "Vzz_axis": "along c", "contact_hyperfine_field_T": null}}}, "ground_state": {"method": "r²SCAN", "program": "dft", "energy_above_hull_meV_per_atom": 0, "magnetic_order": "antiferromagnetic"}, "notes_on_the_results": {"notes": ["The parameters are for atoms at rest. Velocities are for the γ ray of 73 keV. The splitting has the sign of eQVzz, for the ground level's tabulated quadrupole moment Q of +751 mb (Stone, IAEA, INDC(NDS)-0833, 2021).", "At Ir the calculation gives a contact hyperfine field of zero.", "By Löwdin's projections in the DFT code, Ir's d orbitals hold 8.10 electrons, and dxy + dx²−y² − (dxz + dyz)/2 − dz² is −0.13, with z along the axis of Vzz. These counts move charge from anions to cations, so they compare only between sites with like neighbours, and to about 0.03 electron. A positive imbalance makes Vzz more positive, but uneven p orbitals, which aren't counted, often outweigh it.", "The isomer shift is against Ir metal, from the density at the nucleus by a straight line that is fitted to the measured shifts of 7 sites. So few sites make the known error itself unsure, and five of them are complex ions, which we calculated in salts of our own choice."]}, "run_times": {"this_property": ["r²SCAN single point with electric field gradients (8 atoms, 3,600 k-points, spin-polarised): 82 s on 16 vCPUs (Intel Xeon).", "r²SCAN single point with electric field gradients on a coarser k-mesh as a check (8 atoms, 1,690 k-points, spin-polarised): 64 s on 4 vCPUs (Intel Xeon).", "r²SCAN single point (8 atoms, 810 k-points, spin-polarised): 57 s on 4 vCPUs (Intel Xeon).", "Together these used 30 vCPU-minutes."]}}